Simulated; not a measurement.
{"material": "RhBi on β-Ga₂O₃(001)", "family": "contacts to zinc oxide and gallium oxide", "design": {"semiconductor": "beta-Ga2O3", "face": "(001)", "contact": "RhBi"}, "name": "RhBi on β-Ga₂O₃(001)", "semiconductor": "beta-Ga2O3", "semiconductor_face": "(001)", "contact": "RhBi", "contact_structure": "relaxed from COD 9008914", "contact_space_group": "P6_3/mmc", "spin": "none, so any magnetic order is left out", "terminating_element": null, "segregated_element": null, "method": "Periodic cells of alternating semiconductor and contact, each with two interfaces and its own orientation of the contact, which takes the strain. The learned potential PET-MAD chose each cell's endings and arrangement. The DFT code then relaxed all but the semiconductor's middle in r²SCAN (PAW, 480 eV). A barrier joins r²SCAN's Fermi level to the bulk's HSE06 band edges through the electrostatic potential in that middle. It and the interface energy are means of the cell's two interfaces. The interface energy is against the bulk semiconductor and the strained contact, whose strain energy is the learned potential's, at the chemical potentials given, which are in the middle of any range that is left free, and against the pure element for any added atoms. That with no reservoir has each cell at the potentials that favour it least, of those that the two crystals allow. A relaxation has settled once its forces are under 0.12 eV/Å and the next step promises under 0.03 eV, or once they are under 0.35 eV/Å and two steps have gained under 0.03 eV.", "check_against_measurements": {"summary": "This method failed its comparison with measurements on such contacts. Against published electron barriers of 28 contacts on ZnO and β-Ga₂O₃, it was 0.57 eV off (root mean square), and 0.28 eV too low on average. The difference between two contacts was 0.75 eV off, which is worse than the 0.25 eV of predicting none, as it makes barriers vary with the metal far more than measured ones do. Compounds and interface energies are unchecked. That comparison came before the search was made to favour stoichiometric faces, and a rerun of most of its cases was still worse than predicting none. The calculated gaps of ZnO and β-Ga₂O₃ are only 2.50 and 4.19 eV, against a measured 3.35 (as quoted in Allen's thesis, University of Canterbury, 2008) and 4.88 (as quoted by Mock et al., Physical Review B 96, 245205, 2017), so hole barriers are probably too low. So these values are this method's, and aren't known to be a real contact's.", "properties": {}}, "notes": ["with one cell, the barrier is that of the arrangement found, and another search could give a different one", "every interface is clean and at 0 K; the search lets the outer 3 to 4 Å of each crystal mix, which for a reactive metal can take up most or all of the contact, as that may be only 11 Å thick", "the search is short and can miss the lowest arrangement, and the barriers have no image lowering or band bending", "the k-mesh is shifted to leave out the zone's centre, so states at a band's very edge aren't sampled; a negative barrier means that the Fermi level lies in the band, and its size is rough", "in choosing the cells, any more or less O than a stoichiometric face has was priced at whichever end of the semiconductor's range of chemical potentials favours it least"], "caution": "Some of these results are doubtful; see the notes after them.", "electron_barrier_eV": 1.53, "hole_barrier_eV": 2.65, "hse06_band_gap_eV": 4.19, "interface_energy_J_per_m2": 1.61, "interface_energy_with_no_reservoir_J_per_m2": 1.66, "values_are": "means over the cells", "cells_without_a_result": 0, "barrier_standard_error_eV": 0.31, "barrier_standard_error_is": "from the difference between a cell's two interfaces", "chemical_potentials_against_the_elements_eV": {"Ga": -2.61, "O": -1.74, "Rh": -0.19, "Bi": -0.19}, "cells": [{"contact_face": "(10-10)", "contact_strains_percent": [6.8, -1.1], "area_angstrom2": 74.5, "formula": "Bi24Ga64O96Rh22", "electron_barrier_eV": 1.53, "hole_barrier_eV": 2.65, "interface_energy_J_per_m2": 1.61, "rough_electron_barriers_at_the_semiconductors_upper_and_lower_faces_from_the_field_in_its_middle_eV": [1.84, 1.22], "k_mesh": [4, 2, 1], "largest_force_eV_per_angstrom": 0.113, "relaxation_settled": true, "thickest_mixed_layer_angstrom": 0.0, "contact_atoms": 46, "contact_atoms_over_3.6_angstrom_from_the_semiconductors": 33, "structure_from_the_learned_potential": {"lattice_angstrom": [[-6.077, 0.0, 0.0], [0.0, -12.256, 0.0], [-1.508, 1.906, 36.675]], "species": ["Rh", "Rh", "Rh", "Rh", "Rh", "Rh", "Bi", "Bi", "Bi", "Bi", "Bi", "Bi", "Rh", "O", "O", "O", "O", "Ga", "Ga", "Ga", "O", "O", "O", "Ga", "O", "Ga", "Ga", "Ga", "Ga", "O", "O", "O", "O", "O", "O", "O", "O", "Ga", "Ga", "Ga", "Ga", "O", "O", "O", "O", "Ga", "Ga", "Ga", "Ga", "O", "O", "O", "O", "O", "O", "O", "O", "Ga", "Ga", "Ga", "Ga", "O", "O", "O", "O", "Ga", "Ga", "Ga", "Ga", "O", "O", "O", "O", "O", "O", "O", "O", "Ga", "Ga", "Ga", "Ga", "O", "O", "O", "O", "Ga", "Ga", "Ga", "Ga", "O", "O", "O", "O", "O", "O", "O", "O", "Ga", "Ga", "Ga", "Ga", "O", "O", "O", "O", "Ga", "Ga", "Ga", "Ga", "O", "O", "O", "O", "O", "O", "O", "O", "Ga", "Ga", "Ga", "Ga", "O", "O", "O", "O", "Ga", "Ga", "Ga", "Ga", "O", "O", "O", "O", "O", "O", "O", "O", "Ga", "Ga", "Ga", "Ga", "O", "O", "O", "O", "Ga", "Ga", "Ga", "Ga", "O", "O", "O", "O", "O", "O", "O", "O", "Ga", "Ga", "Ga", "Ga", "O", "O", "O", "Ga", "O", "Ga", "Ga", "Ga", "O", "O", "O", "O", "Rh", "Rh", "Rh", "Bi", "Bi", "Bi", "Bi", "Bi", "Bi", "Rh", "Rh", "Rh", "Rh", "Rh", "Rh", "Bi", "Bi", "Bi", "Bi", "Bi", "Bi", "Rh", "Rh", "Rh", "Rh", "Rh", "Rh", "Bi", "Bi", "Bi", "Bi", "Bi", "Bi"], "cartesian_positions_angstrom": [[-3.06, -9.657, -14.804], [-6.065, -9.654, -14.796], [-6.065, -1.466, -14.612], [-3.065, -1.474, -14.619], [-6.083, -5.65, -14.616], [-3.044, -5.657, -14.614], [-4.559, -11.661, -13.572], [-4.557, -3.69, -13.543], [-4.558, -7.859, -13.292], [-1.53, -9.66, -12.637], [-1.52, -6.457, -12.377], [-1.522, -1.454, -12.289], [-4.562, -1.68, -11.917], [-1.522, -12.064, -10.774], [-4.561, -12.183, -10.696], [-2.928, -6.022, -10.702], [-0.113, -6.022, -10.702], [-4.557, -8.797, -10.368], [-3.133, -2.774, -10.154], [-5.982, -2.776, -10.152], [-1.52, -3.701, -9.981], [-6.014, -9.89, -9.978], [-3.103, -9.892, -9.974], [-1.521, -9.018, -9.84], [-4.557, -3.901, -9.713], [-4.559, -5.77, -9.636], [-3.063, -11.851, -9.563], [-6.058, -11.85, -9.562], [-1.52, -5.582, -9.42], [-4.559, -7.572, -8.935], [-3.025, -1.454, -8.807], [-0.018, -1.454, -8.806], [-1.521, -7.578, -8.769], [-1.519, -11.592, -8.191], [-4.559, -11.638, -8.126], [-0.022, -5.529, -8.093], [-3.018, -5.529, -8.094], [-1.521, -1.293, -7.432], [-4.559, -1.26, -7.396], [-6.083, -7.396, -7.398], [-3.034, -7.396, -7.398], [-0.011, -9.324, -7.163], [-3.029, -9.323, -7.162], [-1.52, -3.207, -7.131], [-4.558, -3.17, -7.071], [-4.558, -10.302, -6.821], [-3.046, -4.18, -6.793], [-6.071, -4.18, -6.793], [-1.52, -10.331, -6.796], [-4.558, -7.072, -6.282], [-3.026, -0.892, -6.264], [-1.52, -7.049, -6.251], [-0.014, -0.892, -6.264], [-4.558, -10.755, -5.046], [-3.04, -4.658, -5.029], [-1.519, -10.772, -5.034], [0.001, -4.658, -5.029], [-4.557, -7.505, -4.484], [-3.038, -1.377, -4.484], [-1.519, -7.505, -4.484], [0.0, -1.377, -4.484], [-4.557, -2.371, -4.196], [-3.038, -8.498, -4.196], [-1.519, -2.371, -4.196], [0.0, -8.498, -4.196], [-4.557, -4.28, -3.866], [-3.038, -10.408, -3.866], [-1.519, -4.28, -3.866], [0.0, -10.408, -3.866], [-4.557, -6.171, -3.178], [-3.038, -0.043, -3.178], [-1.519, -6.171, -3.178], [0.0, -0.043, -3.178], [-4.557, -10.242, -2.462], [-3.038, -4.115, -2.462], [-1.519, -10.242, -2.462], [0.0, -4.115, -2.462], [-4.557, -12.133, -1.775], [-3.038, -6.005, -1.775], [-1.519, -12.133, -1.775], [0.0, -6.005, -1.775], [-4.557, -1.787, -1.445], [-3.038, -7.915, -1.445], [-1.519, -1.787, -1.445], [0.0, -7.915, -1.445], [-4.557, -8.908, -1.156], [-3.038, -2.78, -1.156], [-1.519, -8.908, -1.156], [0.0, -2.78, -1.156], [-4.557, -5.652, -0.616], [-3.038, -11.78, -0.616], [-1.519, -5.652, -0.616], [0.0, -11.78, -0.616], [-4.557, -9.376, 0.616], [-3.038, -3.248, 0.616], [-1.519, -9.376, 0.616], [0.0, -3.248, 0.616], [-4.557, -6.119, 1.156], [-3.038, -12.247, 1.156], [-1.519, -6.119, 1.156], [0.0, -12.247, 1.156], [-4.557, -0.985, 1.445], [-3.038, -7.113, 1.445], [-1.519, -0.985, 1.445], [0.0, -7.113, 1.445], [-4.557, -2.894, 1.775], [-3.038, -9.022, 1.775], [-1.519, -2.894, 1.775], [0.0, -9.022, 1.775], [-4.557, -4.785, 2.462], [-3.038, -10.913, 2.462], [-1.519, -4.785, 2.462], [0.0, -10.913, 2.462], [-4.557, -8.857, 3.178], [-3.038, -2.729, 3.178], [-1.519, -8.857, 3.178], [0.0, -2.729, 3.178], [-4.557, -10.747, 3.866], [-3.038, -4.619, 3.866], [-1.519, -10.747, 3.866], [0.0, -4.619, 3.866], [-4.557, -0.401, 4.196], [-3.038, -6.529, 4.196], [-1.519, -0.401, 4.196], [0.0, -6.529, 4.196], [-4.557, -7.522, 4.484], [-3.038, -1.394, 4.484], [-1.519, -7.522, 4.484], [0.0, -1.394, 4.484], [-4.558, -4.255, 5.028], [-3.038, -10.378, 5.028], [-1.518, -4.256, 5.028], [0.0, -10.373, 5.028], [-4.566, -7.985, 6.265], [-3.038, -1.863, 6.262], [-1.51, -7.984, 6.266], [0.001, -1.868, 6.246], [-4.553, -4.722, 6.797], [-1.52, -4.722, 6.798], [-6.074, -10.826, 6.8], [-3.036, -10.843, 6.801], [-3.037, -5.717, 7.092], [-1.513, -11.827, 7.104], [-4.56, -11.827, 7.104], [0.002, -5.692, 7.149], [-4.558, -1.486, 7.398], [-1.518, -1.486, 7.397], [-3.038, -7.628, 7.409], [0.0, -7.608, 7.436], [-4.574, -3.393, 8.109], [-3.038, -9.515, 8.109], [-1.502, -3.392, 8.109], [-6.076, -9.523, 8.148], [-6.076, -1.331, 8.744], [-4.567, -7.441, 8.819], [-1.511, -7.442, 8.822], [-3.038, -1.304, 8.817], [0.001, -3.248, 9.463], [-4.547, -9.342, 9.534], [-3.037, -3.144, 9.531], [-1.532, -9.34, 9.538], [-3.035, -5.027, 9.806], [-4.541, -11.262, 9.916], [-1.534, -11.259, 9.915], [-6.076, -0.057, 10.067], [-0.001, -5.191, 10.081], [-4.463, -6.154, 10.19], [-1.613, -6.16, 10.199], [-3.036, -0.077, 10.289], [-4.59, -2.847, 10.668], [-1.483, -2.845, 10.668], [-3.041, -9.015, 10.68], [-6.076, -9.041, 10.734], [-3.051, -7.368, 11.947], [-1.419, -1.249, 12.046], [-4.645, -1.258, 12.051], [-6.059, -7.602, 12.389], [-6.074, -3.555, 12.785], [-6.064, -11.301, 12.804], [-3.023, -9.951, 13.625], [-3.026, -5.715, 13.916], [-3.025, -1.842, 14.057], [-4.533, -7.956, 14.778], [-4.545, -12.034, 14.929], [-4.573, -3.838, 15.157], [-1.523, -7.95, 14.775], [-1.511, -12.03, 14.93], [-1.486, -3.841, 15.166], [-6.061, -5.97, 16.066], [-6.063, -9.925, 16.09], [-6.066, -1.727, 16.238], [-3.025, -7.884, 17.174], [-3.029, -11.932, 17.305], [-3.033, -3.704, 17.473], [-4.549, -9.887, 18.442], [-4.553, -1.698, 18.595], [-4.552, -5.808, 18.403], [-1.517, -9.887, 18.439], [-1.512, -1.697, 18.592], [-1.511, -5.803, 18.396], [-6.071, -7.836, 19.532], [-6.07, -11.886, 19.698], [-6.067, -3.801, 19.694], [-3.027, -9.869, 20.782], [-3.027, -1.683, 20.962], [-3.026, -5.72, 20.737]]}, "structure_relaxed_in_r2scan": {"lattice_angstrom": [[-6.077, 0.0, 0.0], [0.0, -12.256, 0.0], [-1.51, 1.824, 36.686]], "species": ["Rh", "Rh", "Rh", "Rh", "Rh", "Rh", "Bi", "Bi", "Bi", "Bi", "Bi", "Bi", "Rh", "O", "O", "O", "O", "Ga", "Ga", "Ga", "O", "O", "O", "Ga", "O", "Ga", "Ga", "Ga", "Ga", "O", "O", "O", "O", "O", "O", "O", "O", "Ga", "Ga", "Ga", "Ga", "O", "O", "O", "O", "Ga", "Ga", "Ga", "Ga", "O", "O", "O", "O", "O", "O", "O", "O", "Ga", "Ga", "Ga", "Ga", "O", "O", "O", "O", "Ga", "Ga", "Ga", "Ga", "O", "O", "O", "O", "O", "O", "O", "O", "Ga", "Ga", "Ga", "Ga", "O", "O", "O", "O", "Ga", "Ga", "Ga", "Ga", "O", "O", "O", "O", "O", "O", "O", "O", "Ga", "Ga", "Ga", "Ga", "O", "O", "O", "O", "Ga", "Ga", "Ga", "Ga", "O", "O", "O", "O", "O", "O", "O", "O", "Ga", "Ga", "Ga", "Ga", "O", "O", "O", "O", "Ga", "Ga", "Ga", "Ga", "O", "O", "O", "O", "O", "O", "O", "O", "Ga", "Ga", "Ga", "Ga", "O", "O", "O", "O", "Ga", "Ga", "Ga", "Ga", "O", "O", "O", "O", "O", "O", "O", "O", "Ga", "Ga", "Ga", "Ga", "O", "O", "O", "Ga", "O", "Ga", "Ga", "Ga", "O", "O", "O", "O", "Rh", "Rh", "Rh", "Bi", "Bi", "Bi", "Bi", "Bi", "Bi", "Rh", "Rh", "Rh", "Rh", "Rh", "Rh", "Bi", "Bi", "Bi", "Bi", "Bi", "Bi", "Rh", "Rh", "Rh", "Rh", "Rh", "Rh", "Bi", "Bi", "Bi", "Bi", "Bi", "Bi"], "cartesian_positions_angstrom": [[-3.065, -9.564, -14.863], [-6.052, -9.573, -14.86], [-6.039, -1.309, -14.658], [-3.078, -1.316, -14.657], [-6.086, -5.493, -14.704], [-3.031, -5.493, -14.706], [-4.554, -11.526, -13.497], [-4.559, -3.571, -13.609], [-4.56, -7.795, -13.26], [-1.521, -9.393, -12.688], [-1.521, -6.274, -12.468], [-1.518, -1.336, -12.348], [-4.559, -1.692, -11.88], [-1.521, -12.078, -10.75], [-4.559, -12.189, -10.69], [-2.922, -6.033, -10.696], [-0.118, -6.033, -10.696], [-4.559, -8.814, -10.368], [-3.14, -2.8, -10.153], [-5.977, -2.8, -10.153], [-1.52, -3.718, -9.979], [-6.01, -9.917, -9.935], [-3.108, -9.917, -9.934], [-1.521, -9.052, -9.854], [-4.558, -3.916, -9.673], [-4.559, -5.784, -9.672], [-3.065, -11.858, -9.552], [-6.052, -11.857, -9.552], [-1.52, -5.607, -9.421], [-4.559, -7.577, -8.907], [-3.028, -1.466, -8.792], [-0.013, -1.466, -8.792], [-1.52, -7.612, -8.768], [-1.52, -11.607, -8.169], [-4.558, -11.648, -8.114], [-0.038, -5.54, -8.08], [-3.002, -5.54, -8.079], [-1.52, -1.293, -7.438], [-4.558, -1.268, -7.403], [-6.079, -7.401, -7.411], [-3.037, -7.401, -7.411], [-0.008, -9.327, -7.132], [-3.031, -9.327, -7.132], [-1.52, -3.203, -7.106], [-4.558, -3.174, -7.038], [-4.558, -10.307, -6.824], [-3.044, -4.187, -6.8], [-6.072, -4.187, -6.8], [-1.52, -10.331, -6.794], [-4.558, -7.076, -6.274], [-3.026, -0.9, -6.256], [-1.52, -7.068, -6.248], [-0.014, -0.9, -6.256], [-4.558, -10.747, -5.036], [-3.039, -4.646, -5.021], [-1.519, -10.765, -5.022], [0.0, -4.646, -5.021], [-4.557, -7.505, -4.484], [-3.038, -1.377, -4.484], [-1.519, -7.505, -4.484], [0.0, -1.377, -4.484], [-4.557, -2.371, -4.196], [-3.038, -8.498, -4.196], [-1.519, -2.371, -4.196], [0.0, -8.498, -4.196], [-4.557, -4.28, -3.866], [-3.038, -10.408, -3.866], [-1.519, -4.28, -3.866], [0.0, -10.408, -3.866], [-4.557, -6.171, -3.178], [-3.038, -0.043, -3.178], [-1.519, -6.171, -3.178], [0.0, -0.043, -3.178], [-4.557, -10.242, -2.462], [-3.038, -4.115, -2.462], [-1.519, -10.242, -2.462], [0.0, -4.115, -2.462], [-4.557, -12.133, -1.775], [-3.038, -6.005, -1.775], [-1.519, -12.133, -1.775], [0.0, -6.005, -1.775], [-4.557, -1.787, -1.445], [-3.038, -7.915, -1.445], [-1.519, -1.787, -1.445], [0.0, -7.915, -1.445], [-4.557, -8.908, -1.156], [-3.038, -2.78, -1.156], [-1.519, -8.908, -1.156], [0.0, -2.78, -1.156], [-4.557, -5.652, -0.616], [-3.038, -11.78, -0.616], [-1.519, -5.652, -0.616], [0.0, -11.78, -0.616], [-4.557, -9.376, 0.616], [-3.038, -3.248, 0.616], [-1.519, -9.376, 0.616], [0.0, -3.248, 0.616], [-4.557, -6.119, 1.156], [-3.038, -12.247, 1.156], [-1.519, -6.119, 1.156], [0.0, -12.247, 1.156], [-4.557, -0.985, 1.445], [-3.038, -7.113, 1.445], [-1.519, -0.985, 1.445], [0.0, -7.113, 1.445], [-4.557, -2.894, 1.775], [-3.038, -9.022, 1.775], [-1.519, -2.894, 1.775], [0.0, -9.022, 1.775], [-4.557, -4.785, 2.462], [-3.038, -10.913, 2.462], [-1.519, -4.785, 2.462], [0.0, -10.913, 2.462], [-4.557, -8.857, 3.178], [-3.038, -2.729, 3.178], [-1.519, -8.857, 3.178], [0.0, -2.729, 3.178], [-4.557, -10.747, 3.866], [-3.038, -4.619, 3.866], [-1.519, -10.747, 3.866], [0.0, -4.619, 3.866], [-4.557, -0.401, 4.196], [-3.038, -6.529, 4.196], [-1.519, -0.401, 4.196], [0.0, -6.529, 4.196], [-4.557, -7.522, 4.484], [-3.038, -1.394, 4.484], [-1.519, -7.522, 4.484], [0.0, -1.394, 4.484], [-4.558, -4.273, 5.022], [-3.038, -10.396, 5.02], [-1.518, -4.273, 5.022], [0.0, -10.392, 5.017], [-4.563, -7.989, 6.256], [-3.038, -1.878, 6.251], [-1.512, -7.989, 6.256], [0.001, -1.877, 6.238], [-4.556, -4.739, 6.8], [-1.52, -4.739, 6.8], [-6.076, -10.853, 6.795], [-3.038, -10.867, 6.799], [-3.038, -5.731, 7.069], [-1.515, -11.853, 7.074], [-4.56, -11.853, 7.074], [0.001, -5.715, 7.126], [-4.556, -1.508, 7.407], [-1.519, -1.508, 7.406], [-3.038, -7.638, 7.417], [0.0, -7.63, 7.442], [-4.58, -3.41, 8.104], [-3.037, -9.532, 8.094], [-1.494, -3.409, 8.104], [-6.076, -9.541, 8.12], [-6.075, -1.337, 8.74], [-4.562, -7.455, 8.806], [-1.513, -7.455, 8.806], [-3.037, -1.332, 8.799], [0.002, -3.261, 9.459], [-4.535, -9.371, 9.517], [-3.036, -3.167, 9.546], [-1.54, -9.37, 9.518], [-3.036, -5.043, 9.798], [-4.533, -11.287, 9.883], [-1.541, -11.287, 9.884], [-6.075, -0.061, 10.078], [0.001, -5.206, 10.077], [-4.46, -6.177, 10.206], [-1.613, -6.178, 10.207], [-3.037, -0.108, 10.286], [-4.59, -2.842, 10.666], [-1.482, -2.842, 10.666], [-3.038, -9.025, 10.67], [-6.075, -9.082, 10.669], [-3.04, -7.379, 11.943], [-1.394, -1.243, 12.038], [-4.672, -1.244, 12.038], [-6.07, -7.862, 12.474], [-6.072, -3.558, 12.772], [-6.07, -11.316, 12.894], [-3.031, -9.939, 13.657], [-3.033, -5.678, 13.874], [-3.032, -1.747, 14.04], [-4.5, -7.906, 14.895], [-4.535, -11.982, 15.054], [-4.567, -3.773, 15.132], [-1.562, -7.902, 14.894], [-1.529, -11.983, 15.054], [-1.497, -3.776, 15.135], [-6.066, -5.89, 16.046], [-6.072, -9.874, 16.104], [-6.07, -1.713, 16.254], [-3.031, -7.841, 17.226], [-3.032, -11.915, 17.366], [-3.033, -3.667, 17.448], [-4.537, -9.849, 18.438], [-4.558, -1.682, 18.632], [-4.546, -5.782, 18.382], [-1.527, -9.851, 18.44], [-1.505, -1.682, 18.632], [-1.514, -5.779, 18.376], [-6.072, -7.808, 19.538], [-6.069, -11.835, 19.688], [-6.07, -3.793, 19.677], [-3.035, -9.808, 20.79], [-3.03, -1.631, 20.955], [-3.026, -5.702, 20.719]]}}], "notes_on_the_results": {"notes": ["the valence edge is the highest level on the k-mesh, without spin–orbit coupling, so the gap and the hole barrier may be a little over this method's converged values"]}, "run_times": ["structure search with the learned potential PET-MAD (206 atoms): 981 s on 16 vCPUs (AMD EPYC).", "r²SCAN relaxation (206 atoms): 419 s on 16 vCPUs (Intel Xeon).", "r²SCAN single point (206 atoms): 1,877 s on 16 vCPUs (Intel Xeon)."]}